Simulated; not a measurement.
{"formula": "Ca(OH)F", "space_group": "Pmn2_1", "property": "electric field gradients and quadrupole couplings", "method": {"name": "r²SCAN", "program": "dft", "known_error": "In our tests on 74 crystals, 83 quadrupole couplings of various elements lay typically 10% from the measured ones, and within 25% four times in five, though small ones can be far off."}, "notes": ["The gradients are for atoms at rest. Vzz is the tensor's principal value of largest size. A coupling is the size of eQVzz/h, for the isotope's tabulated quadrupole moment Q (Stone, IAEA, INDC(NDS)-0833, 2021).", "Our tests had no ²H. Where water or a CH₃, NH₃ or NH₄ group turns, a measured coupling is an average, and can be far smaller.", "The remaining notes are on the crystal's structure and ground state.", "The gap in r²SCAN is typically 20 to 30% too narrow, by our tests."], "caution": "Some of these results are doubtful; see the notes after them.", "structure": {"cell": {"a": 3.533, "b": 5.581, "c": 4.924}, "sites": [["Ca", "2a", 0, 0.2456, 0], ["O", "2a", 0, 0.8807, 0.2266], ["H", "2a", 0, 0.7798, 0.0661], ["F", "2a", 0, 0.5969, 0.7489]], "relaxed_in": "r²SCAN", "starting_structure": "a calculated one, made by putting other elements into a structure from the Materials Project or the Crystallography Open Database and relaxing it with the learned potential PET-OMat"}, "values": {"sites": {"Ca": {"Vzz_1e21_V_per_m2": 1.64, "asymmetry": 0.84, "isotope": "43Ca", "quadrupole_coupling_size_MHz": 1.61, "highest_NQR_line_MHz": 0.319}, "O": {"Vzz_1e21_V_per_m2": 12.2, "asymmetry": 0.0, "Vzz_axis": "towards a neighbouring H", "isotope": "17O", "quadrupole_coupling_size_MHz": 7.53, "highest_NQR_line_MHz": 2.26}, "H": {"Vzz_1e21_V_per_m2": 4.06, "asymmetry": 0.03, "isotope": "2H", "quadrupole_coupling_size_MHz": 0.28, "highest_NQR_line_MHz": 0.212}, "F": {"Vzz_1e21_V_per_m2": -0.46, "asymmetry": 0.54}}}, "ground_state": {"method": "r²SCAN", "program": "dft", "energy_above_hull_meV_per_atom": 17, "magnetic_order": "none"}, "notes_on_the_results": {"notes": ["Among the atoms of O, Vzz lies along 2 different directions.", "By Löwdin's projections, O's p orbital along the axis of Vzz holds 1.50 electrons, and the two across it 1.81 each on average. These counts move charge from anions to cations, so they compare only between sites with like neighbours, and to about 0.03 electron. In our tests such counts followed large changes of a gradient, but not always those of about 10%.", "Where the asymmetry is near 1, Vzz's sign and axis say little."]}, "run_times": {"this_property": ["r²SCAN single point with electric field gradients (8 atoms, 400 k-points): 6 s on 4 vCPUs (AMD EPYC).", "r²SCAN single point (8 atoms, 400 k-points): 8 s on 4 vCPUs (AMD EPYC).", "Together these used 56 vCPU-seconds."]}}